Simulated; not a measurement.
{"formula": "RbC8", "space_group": "Fddd", "property": "the elastic constants, and the bulk, shear and Young's moduli, in a hybrid", "method": {"name": "small strains in a hybrid, starting from the crystal as relaxed in PBE0", "program": "dft", "run_in": "PBE0", "as_run": ["The DFT code strained the relaxed crystal in PBE0. Its stresses are corrected for a coarse k-mesh by runs of r²SCAN. r²SCAN has next to no gap there, so a second coarse mesh checks that correction. With unscreened exchange a metal's shear constants may be further off."], "by_quantity": ["bulk modulus: PBE0, Hill's mean"], "in_general": "The crystal is strained slightly along each independent direction, in the hybrid that relaxed it and its own magnetic order. Each cell's atoms are relaxed on a coarse k-mesh, and r²SCAN's change of stress on a fine one corrects for that, except in a magnetic or correlated insulator, or where a strain nearly closes r²SCAN's gap. The moduli are Hill's means at 0 K. The DFT code relaxes the crystal and each strained cell's atoms, and gives the stresses. Our own scripts combine them and fit the constants.", "caveats": ["Those differ slightly, which adds to the error of any difference between the runs, and can by itself fail a check."]}, "caution": "Some of these results are doubtful; see the notes after them.", "values": {"bulk_modulus_in_GPa": 108, "shear_modulus_in_GPa": 76, "Young's_modulus_in_GPa": 185}, "structure": {"origin_choice": 2, "cell": {"a": 4.946, "b": 8.568, "c": 22.438}, "sites": [["Rb", "8a", 0.125, 0.125, 0.125], ["C", "32h", 0.1249, 0.2917, 0], ["C", "32h", 0.1251, 0.2916, 0.5006]], "relaxed_in": "PBE0", "starting_structure": "a calculated one from the Alexandria database"}, "notes_on_the_results": {"notes": ["The DFT code strained the relaxed crystal in PBE0. Its stresses are corrected for a coarse k-mesh by runs of r²SCAN. r²SCAN has next to no gap there, so a second coarse mesh checks that correction. With unscreened exchange a metal's shear constants may be further off.", "Elastic constants in GPa (atoms relaxed under strains of about 2%, x along a and y in the plane of a and b): C₁₁ = 640, C₁₂ = 85.1, C₁₃ = 6.7, C₂₂ = 639, C₂₃ = 7.5, C₃₃ = 51.9, C₄₄ = 5.8, C₅₅ = 5.1, C₆₆ = 277.", "A polycrystal, by Hill's mean: bulk modulus 108 GPa, shear modulus 76.1 GPa, Young's modulus 185 GPa, Poisson's ratio 0.22. The crystal is so anisotropic that the mean is only a rough guide, since Reuss's and Voigt's bounds put the bulk modulus between 46.9 and 170 GPa and the shear modulus between 12.5 and 140 GPa.", "With 96 k-points on the coarse mesh in place of 75, the bulk and shear moduli are 108 and 76.8 GPa, and single strains' stiffnesses move by up to 15%.", "Held at PBE0's lattice and not its own, and with its atoms relaxed, r²SCAN gives a bulk modulus of 109 GPa and a shear modulus of 74.7 GPa."], "on_the_method": {"caveats": ["With 96 k-points on the coarse mesh in place of 75, the bulk and shear moduli are 108 and 76.8 GPa, and single strains' stiffnesses move by up to 15%."]}}, "run_times": {"this_calculation": ["r²SCAN relaxation in a fixed cell for the elastic constants, 7 runs (18 atoms, 12×12×12 k-mesh): from 46 s to 3.0 min (both of those: 5 steps) on 16 vCPUs, summing to 12 min.", "PBE0 relaxation in a fixed cell for the elastic constants, 6 runs (18 atoms, 75 k-points): from 3.0 min (4 steps) to 11 min (6 steps) on 16 vCPUs, summing to 35 min.", "r²SCAN single point for the elastic constants, 12 runs (18 atoms): from 8 s (75 k-points) to 12 s (96 k-points) on 4 vCPUs (Intel Xeon), summing to 1.9 min.", "r²SCAN single point for the elastic constants, 6 runs (18 atoms, 12×12×12 k-mesh): 20 to 47 s each on 16 vCPUs, summing to 3.3 min.", "PBE0 single point for the elastic constants, 6 runs (18 atoms, 96 k-points): 93 s to 18 min each on 16 vCPUs, summing to 31 min.", "Together these used 22 vCPU-hours."]}}